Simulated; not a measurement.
{"material": "amorphous In₄₃Sn₃₉Zn₁₈ oxide", "family": "amorphous oxide semiconductors", "design": {"base": "In", "second": "Sn", "second_percent": 39, "third": "Zn", "third_percent": 18, "fourth": null, "fourth_percent": 0}, "nominal_atomic_percent": {"In": 16.51, "O": 61.61, "Sn": 14.97, "Zn": 6.91}, "method": "One cell of this glass, which learned potentials quenched from the melt and DFT then relaxed. One cell's values scatter about the glass's. Springs kept the hot anions from pairing. So fast a quench leaves more disorder than a real glass has, and the composition may really crystallise or unmix. VASP then calculated the cells in r²SCAN+rVV10 at one k-point, without spin. A cell counts as relaxed if no force is over 0.15 eV/Å. A learned potential proposes how the ions follow a strain or a field, and directions in which it slides are pinned. That can leave one cell's modulus a fifth too high. The moduli are Voigt's averages, an upper bound. Neighbours are counted within 1.32 times the cation's usual distance to its three nearest anions, and their means are over the cations. The mean bond length averages each kind of bond's median. The formation energy is from the elements' crystals and molecules, whose runs had their own cutoff and k-meshes, with no correction. The electrons' responses are plain r²SCAN's. ε∞ is from our DFT code, by perturbation theory on a 3×3×3 mesh, with the cells as VASP had relaxed them. The ions' part of κ is VASP's, with Born charges from a finite field at one k-point. The spectrum is VASP's, of independent electrons on a 3×3×3 mesh, with the empty bands raised by HSE06's shift. Tauc's line is fitted where α is 30,000 to 200,000 per cm, and no gap is given where it ends well below the cells' lowest transitions. The index is at 633 nm, from our DFT code's ε∞, with that spectrum's dispersion.", "check_against_measurements": {"summary": "Against measurements on dense films and bulk glasses of oxides and oxynitrides, this method's mean error, and its root-mean-square error in a change, were: density 1% low and 5% (45 cases); Young's modulus 18% low and 21% (29 cases); index 1% high and 3% (34 cases); dielectric constant κ 3% low and 37% (76 cases); Tauc gap 13% low and 23% (31 cases, and 1 with no value). Over amorphous materials of all sorts, they were 1% high and 2% for 50 bond lengths, and 1% high and 13% for 53 coordination numbers. No formation energy or thermal conductivity was compared. Those cases had ε∞ from VASP's finite field at one k-point, so the index and κ with our DFT code's ε∞ haven't been compared with measurements.", "properties": {"density": {"bar": "met", "least_change_taken_as_resolved": "12%"}, "Young's modulus": {"bar": "missed, with an error in a change of 21% (23% among films), against a bar of 11% and 64% for predicting no change", "least_change_taken_as_resolved": "26%"}, "refractive index": {"bar": "missed, with an error in a change of 4.1% among films, against a bar of 3.5% and 19% for predicting no change", "least_change_taken_as_resolved": "7%"}, "dielectric constant κ": {"bar": "missed, with an error in a change of 37% (45% among films), against a bar of 15% and 90% for predicting no change", "least_change_taken_as_resolved": "57%"}, "mean bond length": {"bar": "missed, with an error in a change of 2.7% among films, against a bar of 2% and 22% for predicting no change", "least_change_taken_as_resolved": "4%"}, "mean coordination number": {"bar": "missed, with an error in a change of 13% (15% among films), against a bar of 10% and 69% for predicting no change", "least_change_taken_as_resolved": "17%"}}}, "atoms_in_the_cell": {"In": 16, "O": 61, "Sn": 15, "Zn": 7}, "density_g_per_cm3": 6.576, "youngs_modulus_gpa": 111.69, "mean_coordination": 5.474, "mean_bond_length_angstrom": 2.097, "formation_energy_ev_per_atom": -1.738, "static_dielectric_constant": 14.348, "refractive_index": 2.187, "bulk_modulus_gpa": 114.887, "shear_modulus_gpa": 41.739, "electronic_dielectric_constant": 4.43, "hse06_gap_between_levels_at_gamma_ev": 2.039, "failures": [], "structure_from_the_learned_potential": {"cubic_cell_side_angstrom": 10.867, "positions_angstrom": {"In": [[6.202, 3.393, 6.923], [9.451, 0.882, 3.028], [2.88, 8.33, 5.779], [6.603, 3.268, 3.291], [10.796, 3.704, 3.998], [4.538, 0.246, 8.066], [6.565, 0.183, 1.187], [2.623, 2.821, 5.644], [5.182, 8.04, 9.777], [2.197, 8.168, 8.861], [1.506, 0.061, 4.155], [0.25, 5.844, 0.492], [6.322, 6.739, 5.763], [10.798, 6.009, 6.485], [2.875, 3.77, 10.513], [9.477, 9.347, 5.92]], "O": [[2.585, 7.178, 3.845], [9.952, 4.747, 2.228], [1.27, 1.16, 6.017], [0.418, 7.433, 1.893], [0.563, 3.935, 6.384], [8.024, 8.0, 5.064], [6.24, 2.342, 5.135], [9.574, 9.024, 0.097], [2.845, 9.694, 7.384], [6.604, 5.423, 7.552], [3.66, 6.607, 9.253], [4.418, 7.049, 6.546], [8.03, 7.596, 2.418], [5.65, 9.404, 8.221], [10.28, 6.029, 4.453], [8.169, 2.571, 7.265], [6.733, 9.2, 10.807], [4.107, 4.124, 6.449], [8.999, 5.936, 0.05], [1.846, 6.764, 7.046], [7.218, 5.165, 4.67], [10.029, 7.776, 7.116], [2.564, 9.64, 1.779], [10.785, 3.881, 10.45], [8.773, 2.813, 3.912], [10.847, 10.094, 2.886], [0.536, 1.839, 3.237], [9.357, 0.294, 5.085], [4.154, 6.719, 1.707], [0.674, 9.672, 8.707], [4.895, 3.95, 10.696], [10.8, 1.67, 8.513], [4.021, 1.216, 6.347], [5.491, 9.535, 2.258], [2.6, 2.068, 0.883], [2.8, 1.011, 9.094], [9.654, 1.911, 1.133], [6.382, 10.349, 5.122], [8.139, 7.633, 9.096], [5.399, 2.209, 8.42], [9.695, 5.154, 8.102], [7.988, 10.381, 2.517], [3.474, 9.2, 10.167], [0.551, 7.342, 9.868], [8.93, 10.119, 7.989], [2.118, 4.228, 8.651], [2.022, 4.919, 1.175], [5.482, 1.368, 2.813], [7.343, 4.834, 1.974], [5.474, 7.684, 4.056], [3.477, 9.811, 4.365], [4.602, 4.156, 2.71], [7.507, 0.893, 9.905], [3.12, 1.588, 3.966], [4.927, 0.788, 10.845], [0.813, 8.994, 5.172], [7.076, 2.43, 1.195], [7.768, 3.777, 9.885], [0.973, 0.076, 0.191], [6.423, 6.474, 10.552], [1.972, 4.315, 4.142]], "Sn": [[6.166, 2.438, 10.212], [3.43, 5.587, 7.562], [9.934, 8.555, 8.961], [3.035, 5.418, 2.849], [0.469, 9.289, 1.17], [8.519, 5.884, 3.352], [3.013, 0.11, 0.126], [8.784, 3.676, 0.819], [6.938, 9.068, 3.673], [3.944, 8.45, 2.792], [0.119, 3.635, 8.419], [1.4, 0.377, 7.81], [4.892, 0.665, 4.637], [7.929, 5.61, 9.063], [7.985, 7.72, 0.417]], "Zn": [[0.562, 7.656, 3.795], [8.231, 1.744, 5.576], [5.545, 5.358, 1.091], [8.85, 1.257, 8.506], [0.665, 1.863, 1.158], [7.252, 10.032, 9.005], [3.846, 2.36, 2.347]]}}, "structure_relaxed_by_dft": {"cubic_cell_side_angstrom": 10.845, "positions_angstrom": {"In": [[6.19, 3.384, 6.901], [9.437, 0.897, 3.024], [2.86, 8.315, 5.774], [6.588, 3.26, 3.286], [10.806, 3.705, 3.979], [4.529, 0.228, 8.049], [6.559, 0.189, 1.184], [2.609, 2.811, 5.644], [5.132, 8.013, 9.855], [2.181, 8.12, 8.859], [1.516, 0.06, 4.124], [0.257, 5.83, 0.475], [6.31, 6.736, 5.762], [10.777, 5.995, 6.466], [2.862, 3.769, 10.449], [9.458, 9.35, 5.9]], "O": [[2.58, 7.179, 3.835], [9.962, 4.748, 2.214], [1.276, 1.137, 6.005], [0.495, 7.432, 1.849], [0.538, 3.911, 6.333], [8.007, 7.982, 5.071], [6.254, 2.321, 5.125], [9.58, 8.963, 0.094], [2.835, 9.653, 7.396], [6.564, 5.411, 7.542], [3.651, 6.561, 9.249], [4.41, 7.039, 6.522], [8.06, 7.579, 2.426], [5.605, 9.346, 8.262], [10.272, 6.049, 4.431], [8.172, 2.598, 7.281], [6.723, 9.168, 10.819], [4.108, 4.11, 6.421], [8.987, 5.903, 0.046], [1.849, 6.733, 7.013], [7.211, 5.151, 4.692], [10.023, 7.772, 7.075], [2.549, 9.704, 1.84], [10.789, 3.844, 10.418], [8.772, 2.848, 3.896], [10.783, 10.043, 2.902], [0.546, 1.837, 3.211], [9.338, 0.322, 5.077], [4.133, 6.753, 1.653], [0.672, 9.646, 8.758], [4.88, 3.951, 10.651], [10.771, 1.65, 8.484], [4.031, 1.218, 6.337], [5.48, 9.534, 2.262], [2.598, 2.091, 0.866], [2.789, 1.004, 9.077], [9.614, 1.914, 1.13], [6.351, 10.289, 5.12], [8.118, 7.609, 9.073], [5.399, 2.19, 8.392], [9.651, 5.137, 8.067], [7.974, 10.368, 2.529], [3.407, 9.145, 10.227], [0.515, 7.214, 9.739], [8.91, 10.092, 7.97], [2.106, 4.197, 8.581], [2.033, 4.916, 1.151], [5.455, 1.375, 2.803], [7.336, 4.836, 1.986], [5.476, 7.625, 4.008], [3.494, 9.792, 4.38], [4.603, 4.181, 2.701], [7.481, 0.87, 9.901], [3.108, 1.594, 3.96], [4.911, 0.779, 10.817], [0.821, 9.006, 5.168], [7.043, 2.44, 1.201], [7.749, 3.76, 9.867], [0.956, 0.113, 0.207], [6.415, 6.447, 10.542], [1.994, 4.324, 4.123]], "Sn": [[6.146, 2.433, 10.19], [3.436, 5.573, 7.536], [9.914, 8.51, 8.925], [3.029, 5.441, 2.821], [0.467, 9.303, 1.175], [8.511, 5.859, 3.365], [2.997, 0.131, 0.138], [8.763, 3.683, 0.821], [6.931, 9.037, 3.662], [3.933, 8.452, 2.79], [0.093, 3.616, 8.379], [1.386, 0.348, 7.801], [4.886, 0.658, 4.624], [7.895, 5.59, 9.042], [7.98, 7.686, 0.426]], "Zn": [[0.542, 7.675, 3.771], [8.264, 1.803, 5.575], [5.529, 5.337, 1.098], [8.819, 1.239, 8.501], [0.653, 1.921, 1.117], [7.235, 9.97, 8.997], [3.816, 2.384, 2.347]]}}, "run_times": ["r²SCAN response to a field in our DFT code, 4 runs (99 to 104 atoms): 28 to 34 s each on one H100."]}